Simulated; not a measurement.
{"what": "The passage of one Xe atom from the gas through monolayer 1H-MoS₂ with a vacancy of one Mo and all its six S neighbours.", "series": ["Gases through monolayer 1H-MoS₂ with a vacancy of one Mo and all its six S neighbours (the gas changes)", "Xe through openings in monolayer 1H-MoS₂ (the opening changes)", "Xe through sheets with a vacancy of one metal and all its six chalcogen neighbours (the sheet changes)"], "method": "Plane-wave PAW DFT in VASP 6.6.1, with Gaussian smearing of 0.01 eV, and a correction of the energy for the cell's dipole. Structures, and every value that names no other method, are from r²SCAN+rVV10 on Γ alone, at its own lattice constant. Structures, paths and vibrations are on quicker settings (450 eV, coarser grids and softer datasets), and the values under energies are single points at 500 eV. At each minimum and top the next lower total moment was tried too. So was the next higher, if the free guest and the empty sheet have that much, if moments were opposed, or if the gap for turning a spin was under 1.2 eV. Where a low-lying state had two or more unpaired electrons on separate atoms, one start with those opposed was tried as well. The values of HSE06+D3(BJ), rev-vdW-DF2, RPBE+D3(0) are single points at those structures, from r²SCAN+rVV10's lowest spin state and any of another total within 0.4 eV, and not their own minima or saddles. D3 is added by the library dftd3, with no three-body term. Each value under energies includes the change that r²SCAN+rVV10 gave on a shifted 2×2 k-mesh. The periodic cell is neutral, with one guest, and the sheet free-standing, with no substrate or field. Spin is collinear, with no spin–orbit coupling. Energies are static, with no zero-point or thermal terms, except where they say so.", "search": "The learned potential PET-MAD-S 1.6 proposed the structures. It relaxed the gas from 36 random places and turns within the sheet, each at a fixed height and within 3.4 Å of the defect's middle, and from ten above it. From 3 of the lowest of those in which the gas and the sheet stayed whole, it pulled the gas out to both sides, which gave 3 whole ways through. r²SCAN+rVV10 followed the lowest from end to end, by our own optimiser: each image was relaxed across the path, with a spring to its proposed place, and the saddles of any highest humps were then converged with no spring. A saddle's order was tested only in the gas's own vibrations. Minima were relaxed in r²SCAN+rVV10 with every atom free and the cell fixed. No way was tried on which the gas comes out in pieces or changes atoms with the sheet, and reactions weren't searched for, so a lower route or minimum may exist.", "lab_check": "This kind missed four of its five marks against measurements, in r²SCAN+rVV10, one of them only for want of two rates. The barriers out of bilayer silica's cage for Ar, Kr and Xe are 1% under, 11% over and 22% over those that we infer from release temperatures on Ru (Zhong et al., Adv. Funct. Mater. 29, 1806583), so their rise from Ar to Xe is 57% too steep. Ten wells on graphene are 19% deeper in all than values scaled from graphite's, and neon's twice as deep. Three wells' heights are within 4%. Of twelve measured limits on rates through perfect sheets, ten are met, and for two we have no rate. We found no measured barrier for a known vacancy, boundary or hole, so those are unchecked.", "known_errors": "The search can miss a lower path or minimum. Eight random cases were searched again, harder and from another seed: seven gave the same within 2 meV, and one a top 16% higher. In cells 1.8 times as large, three cases on graphene and h-BN had tops and wells within 7%. The other functionals are at the main one's lattice constant, so part of their spread is strain. In graphene and h-BN, RPBE gains about 0.8 eV for each Å by which the sheet's bonds lengthen in all, which can be most of a low barrier, and rev-vdW-DF2 a third of that. On the chalcogenides that turns the relaxations' noise into up to 0.01 eV, or all of helium's well. ", "definitions": "Energies count from the free, relaxed gas and the empty sheet, unless they say otherwise. The path runs from above the sheet to below it. A height is that of the gas's centre of mass over the sheet's middle plane, as that lies about the opening. A well is a minimum in which the gas is whole, and none of its atoms lies within 1.2 times their covalent radii's sum of one of the sheet's. A minimum that fails that test counts as bonded, but for a noble gas's. The energy that is simply called the well's is that of the lowest before the path's first hump, or where the faces are alike, of any deeper one after its last, whose mirror image would come first. One within the opening is any between the first and last humps, and can lie outside the sheet. The contacts are the shortest, and the tightest for the atoms' covalent radii, and needn't be whole shells. An element's widening is the mean move, away from the gas and within the sheet's plane, of its atom that is nearest to the gas and any up to 0.3 Å further.", "empty_sheet": {"cell": "Mo26S48", "lattice_constant_A": 3.176, "faces_are_alike": true, "widest_straight_channel_radius_to_the_nuclei_A": 3.09, "cell_moment_muB": {"r²SCAN+rVV10": 6.0, "HSE06+D3(BJ)": 6.0, "rev-vdW-DF2": 6.0, "RPBE+D3(0)": 6.0}, "largest_opposed_moments_in_the_atoms'_spheres_muB": {"HSE06+D3(BJ)": [1.12, -0.21]}, "gap_between_the_cells_levels_at_Γ_eV": {"r²SCAN+rVV10": 0.27, "HSE06+D3(BJ)": 0.69}, "about": "It was relaxed from the lowest form that an earlier search, in our DFT code, had found from starts near the plain cut. One whose atoms have hopped to other sites could be lower.", "largest_move_as_the_opening_relaxed_A": 0.31}, "free_gas": {"moment_muB": 0}, "outcome": "In r²SCAN+rVV10 the cell's moment at the top isn't that of the empty sheet and the free gas, so the top and any rate assume that the spin changes freely on the way.", "energies": {"top_over_the_free_gas_eV": {"r²SCAN+rVV10": 0.49, "HSE06+D3(BJ)": 0.16, "rev-vdW-DF2": 0.27, "RPBE+D3(0)": 0.37}, "well_over_the_free_gas_eV": {"r²SCAN+rVV10": -0.23, "HSE06+D3(BJ)": -0.376, "rev-vdW-DF2": -0.215, "RPBE+D3(0)": -0.237}, "well_within_the_opening_over_the_free_gas_eV": {"r²SCAN+rVV10": 0.31, "HSE06+D3(BJ)": 0.03, "rev-vdW-DF2": -0.14, "RPBE+D3(0)": 0.16}, "top_over_the_well_eV": {"r²SCAN+rVV10": 0.72, "HSE06+D3(BJ)": 0.54, "rev-vdW-DF2": 0.49, "RPBE+D3(0)": 0.61}, "top_over_the_well_within_the_opening_eV": {"r²SCAN+rVV10": 0.184, "HSE06+D3(BJ)": 0.133, "rev-vdW-DF2": 0.418, "RPBE+D3(0)": 0.216}}, "agreement": {"top_over_the_free_gas": "The 4 functionals span 0.33 eV (67% of r²SCAN+rVV10's value), and agree on the sign.", "well_over_the_free_gas": "The 4 functionals span 0.16 eV (70% of r²SCAN+rVV10's value), and agree on the sign."}, "the_gas's_vibrations_per_cm": {"about": "Harmonic, with the sheet held still, and negative where imaginary. Those under about 100 are within the noise.", "at_the_top": [32, 64], "along_the_path": -47}, "what_zero_point_energy_would_add_to_the_top_eV": 0.007, "rates": {"about": "Passages a second through one opening, from the gas at 1 bar, by harmonic transition-state theory with no tunnelling: the prefactor times exp(−top/kT). The prefactor has the ideal gas's free energy, and its vibrations and zero-point energy, free and at the top, with the sheet held still and soft or imaginary modes taken as at least 50 cm⁻¹. It counts one saddle, however many alike there are, and assumes that the opening is empty, so it's rough, by a factor of ten or more. A method whose rate would exceed that at which the gas arrives at the channel is left out.", "at_25_C": {"the_gas's_entropy_J_per_mol_K": 170, "log10_of_arrivals_per_s": 8.6, "log10_of_the_prefactor_per_s": 6.1, "log10_of_the_rate_per_s": {"r²SCAN+rVV10": -2.1, "HSE06+D3(BJ)": 3.4, "rev-vdW-DF2": 1.6, "RPBE+D3(0)": -0.1}, "spread_in_decades": 5.6}, "at_400_C": {"the_gas's_entropy_J_per_mol_K": 187, "log10_of_arrivals_per_s": 8.4, "log10_of_the_prefactor_per_s": 6.3, "log10_of_the_rate_per_s": {"r²SCAN+rVV10": 2.6, "HSE06+D3(BJ)": 5.1, "rev-vdW-DF2": 4.3, "RPBE+D3(0)": 3.5}, "spread_in_decades": 2.5}}, "well_before_the_top": {"height_A": 3.65, "from_the_axis_A": 0.02, "closest_contacts_A": ["Xe to S 3.99", "Xe to S 3.99", "Xe to S 4.01", "Xe to Mo 4.77", "Xe to Mo 4.77", "Xe to Mo 4.79"], "bader_charge_e": 0.0, "largest_move_of_a_sheet_atom_A": 0.01, "cell_moment_muB": {"r²SCAN+rVV10": 6.0, "HSE06+D3(BJ)": 6.0, "rev-vdW-DF2": 6.0, "RPBE+D3(0)": 6.0}, "largest_opposed_moments_in_the_atoms'_spheres_muB": {"HSE06+D3(BJ)": [1.12, -0.2]}, "gap_between_the_cells_levels_at_Γ_eV": {"r²SCAN+rVV10": 0.26, "HSE06+D3(BJ)": 0.68}}, "well_within_the_opening": {"height_A": 0.02, "from_the_axis_A": 0.08, "closest_contacts_A": ["Xe to Mo 3.06", "Xe to Mo 3.07", "Xe to Mo 3.15", "Xe to Mo 3.15", "Xe to Mo 3.21", "Xe to Mo 3.21"], "bader_charge_e": -0.04, "widening_A": {"Mo": 0.04}, "largest_move_of_a_sheet_atom_A": 0.06, "cell_moment_muB": {"r²SCAN+rVV10": 0.0, "HSE06+D3(BJ)": 2.0, "rev-vdW-DF2": 0.0, "RPBE+D3(0)": 0.0}, "largest_opposed_moments_in_the_atoms'_spheres_muB": {"r²SCAN+rVV10": [0.39, -0.39], "HSE06+D3(BJ)": [1.08, -0.91], "rev-vdW-DF2": [0.19, -0.19], "RPBE+D3(0)": [0.27, -0.27]}, "gap_between_the_cells_levels_at_Γ_eV": {"r²SCAN+rVV10": 0.29, "HSE06+D3(BJ)": 0.63}}, "top_of_the_path": {"height_A": -1.58, "from_the_axis_A": 0.22, "closest_contacts_A": ["Xe to Mo 3.29", "Xe to Mo 3.36", "Xe to Mo 3.44", "Xe to Mo 3.54", "Xe to Mo 3.68"], "bader_charge_e": 0.03, "widening_A": {"Mo": 0.03}, "largest_move_of_a_sheet_atom_A": 0.18, "cell_moment_muB": {"r²SCAN+rVV10": 2.0, "HSE06+D3(BJ)": 4.0, "rev-vdW-DF2": 2.0, "RPBE+D3(0)": 2.0}, "largest_opposed_moments_in_the_atoms'_spheres_muB": {"HSE06+D3(BJ)": [1.26, -0.74], "rev-vdW-DF2": [0.51, -0.1]}, "gap_between_the_cells_levels_at_Γ_eV": {"r²SCAN+rVV10": 0.36, "HSE06+D3(BJ)": 0.72}, "energy_of_deforming_the_sheet_alone_eV": 0.17}, "path": {"about": "In r²SCAN+rVV10 on the quicker settings and the coarser mesh, with the smearing's entropy. Here energies count from the first image, in which the gas is already near the sheet, at about -0.16 eV from the free gas. The images include the saddles that were climbed. The others are only roughly relaxed, on springs, and can lie a few per cent over those. Of two humps that mirror each other only one was climbed. ", "images_height_A": [4.57, 4.03, 3.49, 2.95, 2.41, 1.87, 1.57, 0.8, 0.27, -0.26, -0.79, -1.58, -1.87, -2.41, -2.95, -3.49, -4.03, -4.57], "images_eV": [0.0, -0.05, -0.06, 0.02, 0.22, 0.52, 0.63, 0.5, 0.43, 0.43, 0.48, 0.63, 0.52, 0.22, 0.02, -0.06, -0.05, 0.0], "images_cell_moment_muB": [6.0, 6.0, 6.0, 6.0, 6.0, 6.0, 2.0, 2.0, 2.0, 2.0, 2.0, 2.0, 6.0, 6.0, 6.0, 6.0, 6.0, 6.0], "saddles": [{"height_A": 1.57, "eV": 0.63}, {"height_A": -1.58, "eV": 0.63}]}, "structures": {"about": "Cartesian positions in Å, from r²SCAN+rVV10, of the guest and then of 24 of the sheet's atoms about its way.", "cell": [[14.29, 8.25, 0.0], [-14.29, 8.25, 0.0], [0.0, 0.0, 17.0]], "empty": ["Mo 3.09 -0.19 0.00", "S 4.69 -0.92 1.57", "S 4.69 -0.92 -1.57", "S -2.93 1.67 1.52", "S -2.93 1.67 -1.52", "Mo -1.40 2.75 0.00", "S -1.55 4.52 1.56", "S -1.55 4.52 -1.56", "Mo 1.40 2.75 0.00", "S 2.93 1.67 1.52", "S 2.93 1.67 -1.52", "S 1.55 4.52 1.56", "S 1.55 4.52 -1.56", "Mo -1.74 -2.59 0.00", "S 0.00 -3.36 1.51", "S 0.00 -3.36 -1.51", "Mo 1.74 -2.59 0.00", "S 3.16 -3.60 1.58", "S 3.16 -3.60 -1.58", "S -3.16 -3.60 1.58", "S -3.16 -3.60 -1.58", "S -4.69 -0.92 1.57", "S -4.69 -0.92 -1.57", "Mo -3.09 -0.19 0.00"], "well_before_the_top": ["Xe 0.00 0.02 3.65", "Mo 3.09 -0.19 0.00", "S 4.69 -0.92 1.57", "S 4.69 -0.92 -1.57", "S -2.94 1.68 1.52", "S -2.93 1.67 -1.52", "Mo -1.40 2.75 0.00", "S -1.55 4.52 1.56", "S -1.55 4.52 -1.56", "Mo 1.40 2.75 0.00", "S 2.94 1.68 1.52", "S 2.93 1.67 -1.52", "S 1.55 4.52 1.56", "S 1.55 4.52 -1.56", "Mo -1.73 -2.59 0.00", "S 0.00 -3.37 1.51", "S 0.00 -3.36 -1.51", "Mo 1.73 -2.59 0.00", "S 3.16 -3.60 1.58", "S 3.16 -3.60 -1.57", "S -3.16 -3.60 1.58", "S -3.16 -3.60 -1.57", "S -4.69 -0.92 1.57", "S -4.69 -0.92 -1.57", "Mo -3.09 -0.19 0.00"], "well_within_the_opening": ["Xe -0.07 -0.04 0.02", "Mo 3.14 -0.18 0.00", "S 4.71 -0.92 1.58", "S 4.71 -0.92 -1.58", "S -2.95 1.70 1.52", "S -2.95 1.70 -1.52", "Mo -1.41 2.81 0.00", "S -1.55 4.54 1.58", "S -1.55 4.54 -1.58", "Mo 1.41 2.81 0.00", "S 2.96 1.71 1.52", "S 2.96 1.71 -1.52", "S 1.55 4.54 1.58", "S 1.55 4.54 -1.58", "Mo -1.76 -2.60 0.00", "S -0.01 -3.41 1.52", "S -0.01 -3.40 -1.52", "Mo 1.72 -2.63 0.00", "S 3.15 -3.61 1.58", "S 3.15 -3.61 -1.58", "S -3.16 -3.60 1.58", "S -3.16 -3.60 -1.58", "S -4.70 -0.94 1.58", "S -4.70 -0.94 -1.58", "Mo -3.13 -0.22 0.00"], "top_of_the_path": ["Xe 0.16 0.15 -1.59", "Mo 3.12 -0.19 -0.04", "S 4.67 -0.93 1.55", "S 4.71 -0.93 -1.60", "S -2.92 1.70 1.51", "S -3.01 1.73 -1.52", "Mo -1.39 2.80 -0.04", "S -1.53 4.51 1.55", "S -1.56 4.54 -1.60", "Mo 1.39 2.79 -0.06", "S 2.91 1.68 1.47", "S 3.08 1.77 -1.55", "S 1.52 4.50 1.54", "S 1.56 4.54 -1.61", "Mo -1.73 -2.62 0.02", "S 0.01 -3.37 1.51", "S 0.00 -3.45 -1.51", "Mo 1.74 -2.60 -0.02", "S 3.15 -3.58 1.56", "S 3.16 -3.62 -1.59", "S -3.15 -3.61 1.59", "S -3.16 -3.60 -1.56", "S -4.70 -0.92 1.59", "S -4.70 -0.93 -1.56", "Mo -3.13 -0.19 0.02"]}, "run_times": ["r²SCAN+rVV10 relaxations of the perfect sheet's unit in VASP, at eight lattice constants (3 atoms): 1,317 s on 8 vCPUs (AMD EPYC).", "r²SCAN+rVV10 relaxation in VASP, with any trials of other spin states, 5 runs (74 to 75 atoms): 5,566 to 9,441 s each on 32 vCPUs (AMD EPYC, Intel Xeon).", "a search for resting places and paths, by the learned potential PET-MAD-S 1.6 (75 atoms): 247 s on 8 vCPUs (AMD EPYC).", "r²SCAN+rVV10 relaxation of one image across its path, in VASP, 18 runs (75 atoms): 900 to 14,415 s each on 16 vCPUs (AMD EPYC, Intel Xeon).", "r²SCAN+rVV10 search for a saddle in VASP, with the guest's vibrations and any trials of other spin states there, 2 runs (75 atoms): 6,743 to 7,500 s each on 32 vCPUs (AMD EPYC).", "single points in VASP, with any trials of other spin states, by r²SCAN+rVV10, rev-vdW-DF2, RPBE+D3(0), 4 runs (74 to 75 atoms): 14,173 to 30,551 s each on 16 vCPUs (AMD EPYC, Intel Xeon).", "single points in VASP, with any trials of other spin states, by r²SCAN+rVV10, HSE06+D3(BJ), 3 runs (74 to 75 atoms): 25,291 to 40,008 s each on 32 vCPUs (AMD EPYC, Intel Xeon).", "a hybrid's single point in VASP, with no result as it passed its time limit: 54,004 s on 32 vCPUs (AMD EPYC).", "single points in VASP, with any trials of other spin states, by r²SCAN+rVV10, HSE06+D3(BJ) (75 atoms): 40,075 s on 60 vCPUs (AMD EPYC).", "single points in VASP, with any trials of other spin states, by r²SCAN+rVV10 (74 atoms): 13,760 s on 16 vCPUs (AMD EPYC).", "single points in VASP, with any trials of other spin states, by r²SCAN+rVV10, rev-vdW-DF2, RPBE+D3(0) (1 atoms): 222 s on 8 vCPUs (AMD EPYC).", "single points in VASP, with any trials of other spin states, by r²SCAN+rVV10, HSE06+D3(BJ) (1 atoms): 160 s on 8 vCPUs (AMD EPYC).", "single points in VASP, with any trials of other spin states, by r²SCAN+rVV10 (1 atoms): 55 s on 8 vCPUs (AMD EPYC)."]}